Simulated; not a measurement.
{"formula": "Zr2AuZn", "space_group": "Amm2", "property": "optical response and colour of a metal", "method": {"name": "r²SCAN", "program": "dft", "known_error": "In our tests on 21 metals, its reflectance near 633 nm missed the measured one by 4 percentage points in the median, but by 19 to 28 in copper, TiN and AuAl₂, and in an earlier test by 38 in VN."}, "notes": ["The spectrum is that of independent particles, without local fields or spin–orbit coupling. The free electrons' damping isn't calculated, but taken as 0.1 eV. The transitions between bands are smeared by 0.1 eV, and their lifetimes, which would smooth peaks and dips, are left out.", "A reflectance is a flat surface's at normal incidence, and the colour is that of its mirror reflection in daylight. They and ε are means over polarisations. The film is free-standing and has that mean ε, and the sunlight is AM1.5G. The sphere is far smaller than the wavelength, and a value for a range is a mean over photon energy.", "r²SCAN puts the filled d bands of Au too high, so any transitions from them begin too low, in a true metal by some tenths of an eV.", "The lowest plasmon is taken as the first energy at which ε₁ rises through zero with an ε₂ under 2, or under 5 if that zero is sharp. The strongest peak of energy loss can lie far higher. Over 8 eV ε₁ often grazes zero, so the plasmon can be many eV wide, and another zero could have counted. Its energy hasn't been tested against measurement."], "structure": {"cell": {"a": 4.234, "b": 3.396, "c": 10.873}, "sites": [["Zr", "2a", 0, 0, 0], ["Zr", "2b", 0.5, 0, 0.3181], ["Au", "2a", 0, 0, 0.726], ["Zn", "2b", 0.5, 0, 0.5787]], "relaxed_in": "r²SCAN", "starting_structure": "a calculated one from the Alexandria database"}, "values": {"unscreened_plasma_energy_of_free_electrons_eV": 3.59, "least_unscreened_plasma_energy_over_polarisations_eV": 2.4, "polarisation_of_plasmon_and_onset": "along b", "lowest_plasmon_eV": 14.32, "interband_onset_eV": null, "reflectance_percent": {"450 nm": 44, "550 nm": 48, "633 nm": 53, "650 nm": 54}, "permittivity_at_633_nm": {"ε1": -2.7, "ε2": 15}, "interband_ε2": {"0.5 eV": 64, "0.75 eV": 53, "1 eV": 35, "1.25 eV": 23, "1.5 eV": 22, "2 eV": 14, "3 eV": 11, "5 eV": 6.1}, "plasmonic_quality_−ε1/ε2_at_633_nm": 0.18, "colour_CIELAB": {"L*": 75, "a*": 1, "b*": 5, "C*": 5}, "sunlight_absorbed_by_an_opaque_piece_percent": 43, "daylight_through_a_10_nm_film_percent": 31, "width_of_hyperbolic_range_eV": 0.0, "absorption_of_a_small_sphere_in_water_um2_per_um3": {"400 to 700 nm": 18, "700 to 1350 nm": 6.1}, "mean_interband_ε2_from_800_to_2500_nm": 38}, "ground_state": {"method": "r²SCAN", "program": "dft", "energy_above_hull_meV_per_atom": 43, "magnetic_order": "none"}, "notes_on_the_results": {"notes": ["The free electrons' plasma energy is 3.59 eV (4.0 along a, 4.2 along b and 2.4 along c). The plasmon is given for light polarised along b, where the crystal conducts best. That polarisation's ε₁ first rises through zero at 2.05 eV, but with an ε₂ of 15 that is too damped to count as a plasmon. The lowest zero that is sharp, or has little loss, is the plasmon at 14.32 eV.", "Up to 8 eV, the mean ε₂ of the transitions between bands has a local peak of 8.2 at 7.0 eV. For light polarised along b, the ε₂ of the transitions between bands is already over 1 at 0.3 eV, the lowest energy that is looked at, so no onset is given. A clear window, in which it stays under 1 just above the plasmon, is looked for only where the plasmon lies under 5 eV.", "At 633 nm, by axis, ε is 1.9 + 14i along a, −2.7 + 15i along b and −7.4 + 17i along c. Depending on the polarisation, it reflects 45% along a, 53% along b and 61% along c, a contrast of 16 points.", "Between 0.5 and 5 eV, a small sphere of it in water absorbs with its most prominent peak at 4.71 eV, where its cross-section for each volume is 66 μm² per μm³ and ε is −0.78 + 5.9i for the polarisation that absorbs most. The sphere's plasmon needs ε₁ near −3.5 and a small ε₂.", "From 1.77 eV to 3.93 eV, ε₁ is negative for one polarisation and positive for another, and that is the widest of several such stretches. But to count as hyperbolic it has to be larger in size than ε₂ in both, and no such range is 0.05 eV wide. Within that stretch it comes nearest at 2.87 eV, where ε is 4.1 + 11i along a, −4.2 + 12i along b and 2.6 + 9.4i along c."]}, "run_times": {"this_property": ["r²SCAN single point with independent-particle optics (4 atoms, 756 k-points, 378-point k-mesh for the optics, 64 bands, k·p interpolation between the k-points): 49 s on 4 vCPUs (Intel Xeon)."]}}